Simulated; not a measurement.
{"formula": "Ba2HoTaO6", "space_group": "I4/m", "property": "lattice thermal conductivity", "of": {"temperature_K": 600}, "method": {"name": "the phonons' Boltzmann equation with three-phonon, four-phonon and isotope scattering, and wave-like tunnelling between branches, on forces from r²SCAN", "program": "Our DFT code, phono3py 4.13 and FourPhonon 1.3, with our own scripts for the force constants", "known_error": "In our tests near 300 K, some in PBEsol, crystals that were too anharmonic for this method or had imaginary modes came out at 0.3 to 4 times the measured value."}, "notes": ["The crystal is taken as perfectly ordered, and any mixing of its elements on one kind of site, as in a solid solution, would usually lower the conductivity, and greatly if their masses differ widely.", "An element's sites are numbered in the order in which the structure lists them.", "Wavevectors q are in the reciprocal axes of the conventional cell.", "Our tests of these vibrations against measurement had no crystal with a partly filled 4f shell in the core.", "The values leave out spin–orbit coupling.", "The remaining notes are on the crystal's structure and ground state.", "Ho is calculated as trivalent, with its 4f electrons held in the core, so their moment and levels are left out. Its PAW file is pslibrary's, regenerated with an added f projector that was set by agreement with VASP.", "The gap in r²SCAN is usually too narrow, but the 4f levels that are left out, above all Pr's and Tb's, can really lie inside a wide gap, and make the real one narrower still.", "With spin–orbit coupling a gap in r²SCAN is usually too narrow, so it needn't be nearer the real one than the gap without.", "The ground state's values with spin–orbit coupling are our DFT code's without it, plus the changes that VASP finds in r²SCAN, since our DFT code can't add it with our PAW files that hold 4f electrons in the core."], "caution": "Some of these results are doubtful; see the notes after them.", "structure": {"cell": {"a": 5.954, "c": 8.454}, "sites": [["Ba", "4d", 0, 0.5, 0.25], ["Ho", "2a", 0, 0, 0], ["Ta", "2b", 0, 0, 0.5], ["O", "4e", 0, 0, 0.2638], ["O", "8h", 0.2423, 0.2856, 0]], "relaxed_in": "r²SCAN", "starting_structure": "a calculated one from the Materials Project"}, "values": {"conductivity_W_per_m_K": null}, "ground_state": {"method": "r²SCAN", "program": "our DFT code", "energy_above_hull_meV_per_atom": 0, "magnetic_order_without_4f_moments": "none"}, "notes_on_the_results": {"notes": ["The conductivity isn't settled, since at 600 K the calculated widths of its phonons are on average 10.3% of their frequencies, and we trust this perturbation theory only up to 8%. Without four-phonon scattering, whose calculated rates are unsure once they are so high, the mean width would be 6.5%. The fitted force constants give no imaginary phonon.", "The solution itself came to 1.41 W/(m K), as a mean over directions. That and the figures below may be far off, and count as no values. In our tests, crystals that were too anharmonic mostly came out at 0.4 to 0.9 times their measured conductivities, but CuI at 4 times. The force constants were fitted to the forces in 128 randomly displaced supercells, with Born charges found by perturbation theory in our DFT code with r²SCAN.", "By direction, the solution came to 1.38 W/(m K) in the plane of a and b, and 1.46 along c.", "The heat capacity is 2.62 MJ/(m³ K). In displacements as large as classical thermal motion's, the cubic forces are 19% of the harmonic ones. The strongest bonds set that figure, which says little of a loosely held atom. Over all the modes, most of which carry little heat, the phonons' widths are on average 10.3% of their frequencies, and would be 6.5% without four-phonon scattering. Four-phonon collisions make 35% of the scattering of those that carry the heat.", "Half of the heat is carried by phonons below 119 cm⁻¹, and nine tenths below 351, in a spectrum that reaches 818 and whose widest gap runs from 422 to 513. Half is carried by free paths of over 0.83 nm, in modes that hold 10.0% of the heat capacity. Half is carried by phonons that are faster than 2.2 km/s, and half by those that live longer than 0.40 ps. These medians follow whichever modes still carry the heat, so more scattering can raise them.", "By frequency, in steps of 100 cm⁻¹ from zero, the shares of the heat are 35, 39, 11, 8, 1 and 5%, with 1% above 600. By branch, counted from the lowest at each wavevector, the first 6 carry 10, 13, 3, 5, 2 and 2%, and the other 24 together 66%.", "These are the 8 modes with the largest shares of the heat on this mesh of 810 wavevectors, each with its number of equivalent wavevectors, its frequency, speed and lifetime, and their joint share: branch 2 at q = (1/9, 0, 0), ×4, 23 cm⁻¹, 3.5 km/s, 4.7 ps, 1.6%; branch 1 at q = (1/9, 0, 1/5), ×8, 31 cm⁻¹, 3.0 km/s, 2.5 ps, 1.3%; branch 2 at q = (1/9, 1/9, 0), ×4, 26 cm⁻¹, 2.8 km/s, 5.4 ps, 1.1%; branch 4 at q = (1/9, 0, 0), ×4, 35 cm⁻¹, 5.5 km/s, 1.3 ps, 1.1%; branch 4 at q = (1/9, 1/9, 0), ×4, 51 cm⁻¹, 5.5 km/s, 1.0 ps, 0.8%; branch 3 at q = (0, 0, 1/5), ×2, 46 cm⁻¹, 5.4 km/s, 1.3 ps, 0.7%; branch 1 at q = (0, 0, 1/5), ×2, 22 cm⁻¹, 2.9 km/s, 3.5 ps, 0.6%; branch 2 at q = (0, 0, 1/5), ×2, 22 cm⁻¹, 2.9 km/s, 3.5 ps, 0.6%. The modes nearest Γ also stand for the longer waves that the mesh misses, so their shares, and those of the lowest frequencies, depend on the mesh. The four-phonon rates are sampled at random, so the lifetime and share of a mode that is scattered mostly that way can be far off.", "It would be 41% higher without four-phonon scattering, the same with one isotope of each element, and 2% lower by relaxation times, which treat every collision as resisting the flow. Tunnelling between modes gives 42% of it, or 0.59 W/(m K), which is left out of the shares of the heat above. Our own correction for the longest sound waves, which phono3py's mesh samples poorly, gives 2% of the conductivity. In grains of 100 nm, whose walls scatter every phonon, it is 1.39 W/(m K), or 99% as much. Of the heat in those grains, tunnelling aside, half is carried below 120 cm⁻¹ and nine tenths below 353, and the lowest three branches carry 25%. With the bulk crystal's tunnelling, the conductivity within such a grain is 1.36 W/(m K) along a, 1.36 along b and 1.44 along c. Tunnelling isn't calculated again for the mean values without four-phonon scattering, with one isotope of each element and in grains, but is held at 0.59 W/(m K).", "By the fitted force constants, the lowest optical mode at Γ is 16 cm⁻¹, with 99% of its kinetic energy on O (51% on O1 and 48% on O2); and the lowest mode of the waves that double the cell, at q = (1/2, 1/2, 0), is 64 cm⁻¹, with 59% of its kinetic energy on O (30% on O2 and 30% on O1) and 41% on Ba. Under 40 cm⁻¹ the fit can be off by tens of cm⁻¹, and can hide a weak instability.", "At 600 K its phonons are strongly damped. Heat then also shifts their frequencies, which is left out, and can change the value by a third or more. The 4f levels of Ho, which scatter phonons and hold heat in a real crystal, are left out.", "A separate calculation of its harmonic spectrum, by frozen waves, found no imaginary mode at its own wavevectors.", "The remaining notes are on the crystal's structure and ground state.", "The ground state's band edges weren't searched for again with spin–orbit coupling, so its gap with that may be too wide."]}, "run_times": {"this_property": ["Drawing of randomly displaced supercells: 2 s on 4 vCPUs (AMD EPYC).", "Our DFT code, r²SCAN single point, 116 runs: from 9 s (30 atoms, 4 k-points) to 31 s (40 atoms, 2×2×2 k-mesh) on 4 vCPUs (AMD EPYC), summing to 34 min.", "Our DFT code, r²SCAN single point, 16 runs (50 atoms): from 11 s (9 k-points) to 18 s (2×2×2 k-mesh) on 16 vCPUs (AMD EPYC), summing to 3.4 min.", "Our DFT code, r²SCAN DFPT permittivity and Born charges with their ground state (10 atoms, 4×4×4 k-mesh, 4×4×4 k-mesh for the field's response in a reduced basis, 288-point k-mesh for the sum of the electric susceptibility): 79 s on 16 vCPUs (AMD EPYC).", "phono3py and FourPhonon, phonon Boltzmann transport with three-phonon scattering and randomly sampled four-phonon processes, after a fit of force constants to given forces (10 atoms, 810 three-phonon q-points): 3.2 min on 16 vCPUs (AMD EPYC).", "Together these used 4.4 vCPU-hours."]}}